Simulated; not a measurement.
{"material": "amorphous W₆₂Ni₁₄Nb₁₃Mo₁₁", "nominal_atomic_percent": {"Mo": 11.0, "Nb": 13.0, "Ni": 14.0, "W": 62.0}, "how_its_cells_were_made": "The learned potential PET-MAD-S 1.6 cooled 6 melts of about 100 atoms (starting temperature 2700 to 3200 K) at 21 to 68 K/ps, with its pressure corrected to DFT's, to 45% of their starting temperature, and then to 300 K in a few ps. VASP, in r²SCAN at one k-point, without spin, then relaxed each glass's atoms and volume at 0 K. So fast a quench leaves more disorder than a real glass has, and the composition may really crystallise or unmix.", "cell": "Number 1 of 5. One cell's values scatter about the glass's.", "atoms_in_the_cell": {"Mo": 11, "Nb": 12, "Ni": 14, "W": 61}, "structure": {"method": "A learned potential's quench, relaxed in r²SCAN by VASP.", "cubic_cell_side_angstrom": 11.557, "positions_angstrom": {"Mo": [[7.35, 5.11, 5.26], [6.76, 0.49, 4.32], [1.61, 8.6, 7.3], [3.97, 9.11, 9.02], [5.71, 4.58, 3.02], [6.7, 7.23, 6.64], [1.79, 1.57, 9.4], [0.77, 9.25, 0.73], [5.87, 6.21, 0.77], [0.3, 1.47, 2.56], [8.51, 5.61, 2.29]], "Nb": [[8.19, 2.79, 9.65], [4.12, 8.99, 3.47], [6.49, 7.34, 3.08], [3.81, 8.79, 0.69], [9.96, 3.48, 6.73], [3.73, 6.44, 10.5], [4.82, 6.26, 5.08], [8.89, 9.85, 3.99], [10.28, 3.48, 2.64], [6.74, 9.85, 1.83], [10.41, 7.79, 2.17], [1.64, 6.28, 8.81]], "Ni": [[11.15, 5.48, 1.36], [8.76, 7.28, 4.36], [3.9, 7.17, 7.53], [8.86, 8.77, 6.38], [9.58, 1.01, 7.69], [9.94, 5.05, 4.59], [0.32, 2.61, 0.36], [9.18, 10.12, 8.32], [5.98, 8.19, 10.73], [9.66, 1.75, 0.5], [5.84, 6.7, 8.94], [0.31, 1.5, 7.06], [4.18, 0.6, 8.89], [1.82, 9.86, 4.94]], "W": [[9.53, 10.52, 1.17], [5.25, 1.89, 10.89], [9.89, 1.17, 4.95], [7.49, 4.88, 7.99], [5.54, 2.66, 8.13], [3.07, 2.25, 3.48], [0.14, 11.09, 8.83], [10.78, 6.75, 10.8], [10.82, 8.08, 8.14], [3.07, 2.05, 6.72], [2.4, 7.31, 5.17], [1.56, 8.3, 2.91], [10.98, 10.54, 6.25], [7.53, 2.32, 6.57], [7.47, 3.43, 0.95], [0.25, 0.14, 0.13], [7.26, 0.67, 0.33], [3.94, 0.05, 4.53], [2.83, 4.57, 4.95], [8.18, 7.8, 0.59], [3.39, 6.26, 2.53], [10.31, 9.26, 10.54], [2.71, 1.88, 0.73], [8.06, 11.14, 6.37], [9.93, 4.11, 11.47], [1.29, 0.68, 4.96], [5.8, 4.49, 10.18], [7.8, 9.87, 10.55], [11.21, 8.14, 5.05], [9.46, 0.3, 10.13], [1.59, 6.64, 0.61], [5.24, 2.82, 5.19], [4.18, 4.13, 0.82], [7.03, 0.42, 8.82], [6.46, 9.42, 8.08], [5.32, 0.2, 6.69], [6.5, 9.38, 5.05], [4.59, 11.45, 1.55], [0.58, 5.84, 3.62], [1.16, 4.44, 10.67], [9.33, 6.38, 6.6], [2.19, 11.04, 2.4], [8.67, 0.98, 2.59], [2.38, 11.12, 7.31], [8.37, 7.66, 8.97], [10.34, 5.13, 8.81], [3.4, 3.52, 9.54], [8.08, 5.66, 10.64], [4.15, 9.26, 6.18], [0.62, 3.25, 4.85], [1.53, 8.79, 9.92], [10.92, 2.41, 9.44], [5.53, 2.14, 2.34], [0.34, 5.86, 6.38], [5.34, 10.65, 10.62], [7.88, 3.04, 3.92], [1.65, 4.06, 2.1], [1.22, 3.8, 7.71], [2.7, 11.07, 10.83], [4.36, 4.84, 7.44], [11.31, 10.54, 3.27]]}}, "density": {"method": "The volume that VASP's r²SCAN gave after the learned potential's quench.", "known_error": "Against 31 measured amorphous metals it was 3% high on average, and its root-mean-square error in a change was 9%.", "g_per_cm3": 15.3}, "resistivity": {"method": "Calculated by the Kubo–Greenwood formula, in r²SCAN without spin, by our plane-wave PAW DFT code, at 500 eV on a shifted 3×3×3 mesh. The formula's delta function is broadened to a half-width of 0.1 eV at 1/e of its height. The conductivity is averaged over the axes. The structure is VASP's relaxed one, with no thermal motion, so the temperature enters only by the Fermi function. Spin–orbit coupling, localisation beyond the cell, and a real sample's impurities, voids and surfaces are left out.", "known_error": "It narrowly missed our bar on 93 measured amorphous metals with under 40% of Mn, Fe and Co. It was about 10% low on average, and the root-mean-square error of the logarithm was 26% (32% among films), against 53% for one constant. By a split made afterwards, the 71 that are based on transition metals give 21% against 28%, with 83% of clearly different pairs in the right order, where our bar is 85%. All ten that measure over 300 µΩ cm came out at 0.4 to 0.7 of that. Only one of the 93 held nitrogen, and none was a boride or phosphide of an early transition metal.", "cautions": ["Some of these results are doubtful; see the notes after them."], "at_300_k_microohm_cm": 127.0, "at_other_broadenings_microohm_cm": {"0.05 eV": 129.0, "0.2 eV": 123.0, "0.4 eV": 122.0}, "notes_on_the_results": {"cautions": ["In this cell, Bragg reflections are stronger than in most of our glasses, and such partial order can lower the resistivity.", "Among the checked alloys that were calculated at 100 to 200 µΩ cm, one constant did as well as this method (22%), so a small difference from another such alloy may not be real."]}}, "density_of_states": {"method": "Our sums over the same levels, in r²SCAN without spin, by our plane-wave PAW DFT code, each broadened by exp(−x²/s²) with s = 0.15 eV, and counting both spins.", "known_error": "It wasn't checked against measurements. A measured Sommerfeld coefficient is larger than the bare one, by the electrons' coupling to vibrations and spins.", "at_the_fermi_level_per_ev_and_atom": 0.81}, "run_times": ["r²SCAN ground state and Kubo–Greenwood sums in our DFT code (98 atoms): 310 s on 16 vCPUs (AMD EPYC)."]}